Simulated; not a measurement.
{"formula": "TlSbS2", "space_group": "P-1", "property": "relaxed structure and ground state", "method": {"name": "HSEsol", "program": "dft", "in_general": "The crystal is relaxed with density functional theory in a plane-wave PAW code, using HSEsol, a hybrid of PBEsol with a quarter of exact exchange at short range, with spin. DFT starts from a learned potential's guess (PET-MAD or PET-OMat) where that lies near the starting structure, and from the starting structure too where the guess goes far. A few collinear magnetic orders are tried wherever a moment survives, and the relaxation keeps the starting symmetry unless such an order lowers it. All this is at 0 K, for perfectly ordered crystals, without zero-point energy, spin–orbit coupling, a Hubbard U or long-range dispersion forces. Here r²SCAN relaxes each crystal first and searches its magnetic orders. HSEsol then relaxes it again on a coarser k-mesh, and its energy is corrected to the usual mesh by the change that r²SCAN shows between the two. In HSE06, where we tested it, that leaves an error of about 2 meV per atom in an insulator, and up to 20 in a metal. Where both functionals give a crystal no moments and a gap of over 0.15 eV, and r²SCAN shows that the coarser mesh displaces its structure, that is corrected in the same way.", "caveats": ["Spin–orbit coupling, which is left out, may narrow this gap. In our tests on 202 insulators with thallium, pooled over methods from PBE and r²SCAN to hybrids and G₀W₀, it took 0.15 eV off the gap in the median, and up to 1.0.", "HSEsol keeps HSE06's screening length, which HSE06's authors chose partly by its agreement with 13 solids' measured band gaps, and this crystal may have been among them."]}, "values": {"volume_Å3_per_atom": 26.33, "density_g_per_cm3": 6.15, "formation_energy_eV_per_atom": -0.352, "band_gap_eV": 1.82, "least_direct_gap_eV": 1.82, "magnetic_order": "none"}, "structure": {"cell": {"a": 6.131, "b": 6.329, "c": 11.668, "alpha": 101.75, "beta": 97.33, "gamma": 104.59}, "sites": [["Tl", "2i", 0.0633, 0.3068, 0.1646], ["Tl", "2i", 0.3998, 0.7182, 0.5835], ["Sb", "2i", 0.1025, 0.2169, 0.6569], ["Sb", "2i", 0.4634, 0.787, 0.0921], ["S", "2i", 0.0866, 0.1805, 0.406], ["S", "2i", 0.1361, 0.2145, 0.8817], ["S", "2i", 0.4856, 0.8119, 0.862], ["S", "2i", 0.4969, 0.784, 0.3257]], "relaxed_in": "HSEsol", "starting_structure": "a measured one from the Crystallography Open Database", "before_relaxation": {"space_group": "P-1", "cell": {"a": 6.123, "b": 6.293, "c": 11.838, "alpha": 101.34, "beta": 98.39, "gamma": 103.21}, "sites": [["Tl", "2i", 0.0616, 0.3084, 0.1619], ["Tl", "2i", 0.3944, 0.7154, 0.582], ["Sb", "2i", 0.0961, 0.2163, 0.6583], ["Sb", "2i", 0.4641, 0.7844, 0.093], ["S", "2i", 0.088, 0.18, 0.4044], ["S", "2i", 0.132, 0.221, 0.8806], ["S", "2i", 0.485, 0.811, 0.8603], ["S", "2i", 0.499, 0.778, 0.3231]]}}, "measured": ["Measured at an unlisted temperature: a = 6.123 Å, b = 6.293 Å, c = 11.838 Å, α = 101.34°, β = 98.39° and γ = 103.21° (Rey et al., Acta Crystallographica C, 1983; COD 9007704). The relaxed volume is 1.2% smaller. In the measured cell, the relaxed fractional coordinates put every atom within 0.06 Å of its measured place."], "notes_on_the_results": {"notes": ["Relaxed TlSbS₂: space group P-1, 16 atoms in the primitive cell, 26.33 Å³ per atom, 6.15 g/cm³", "Neighbours: Tl1 has 7 S at 3.08 to 3.65 Å and 2 Sb at 3.71 and 3.74 Å. Tl2 has 6 S at 2.99 to 3.52 Å, 1 Sb at 3.57 Å and 1 Tl at 3.61 Å [1 more S at 3.72 Å]. Sb1 has 4 S at 2.40 to 2.88 Å, 2 Tl at 3.57 and 3.74 Å and 1 Sb at 3.71 Å [SbS₄, all to one side, with angles of 84 to 174°]. Sb2 has 4 S at 2.41 to 2.74 Å, 2 Sb at 3.71 and 3.75 Å and 1 Tl at 3.71 Å [SbS₄, all to one side, with angles of 86 to 173°]. S1 has 2 Sb at 2.40 and 2.88 Å and 4 Tl at 3.03 to 3.52 Å. S2 and S4 have 2 Sb at 2.44 to 2.71 Å (92 to 94° apart) and 3 Tl at 2.99 to 3.65 Å. S3 has 2 Sb at 2.41 and 2.74 Å (93° apart) and 3 Tl (1 at 3.08, 1 at 3.13 and 1 at 3.22 Å).", "The strongest bonds, judged by their lengths, form a three-dimensional network, which would be layers without the Tl–S bonds of 3.48 Å or more.", "DFT ends in this structure both from the starting structure and from a learned potential's guess.", "Formation energy: −0.352 eV per atom, from hcp Tl (space group P6_3/mmc), rhombohedral Sb (space group R-3m) and orthorhombic S₈ (space group Fddd).", "Magnetism: no moments.", "r²SCAN had relaxed the crystal to 27.96 Å³ per atom.", "Band gap (HSEsol): 1.82 eV, direct, at a point near k = (−0.44, 0.12, 0.17). Spin–orbit coupling, which is left out, may narrow this gap. In our tests on 202 insulators with thallium, pooled over methods from PBE and r²SCAN to hybrids and G₀W₀, it took 0.15 eV off the gap in the median, and up to 1.0. On this structure r²SCAN's gap is 1.56 eV, and its least direct gap is 1.57 eV. Here k is in the reciprocal axes of the conventional cell."]}, "run_times": {"this_calculation": ["r²SCAN single point, 3 runs (16 atoms): from 10 s to 17 s (both of those: 24 k-points, spin-polarised) on 16 vCPUs (AMD EPYC), summing to 39 s.", "r²SCAN single point (16 atoms, 18 k-points): 9 s on 4 vCPUs (AMD EPYC).", "r²SCAN relaxation, 4 runs (16 atoms): from 19 s (18 k-points, 6 steps) to 42 s (24 k-points, 14 steps) on 16 vCPUs, summing to 2.0 min.", "HSEsol relaxation (16 atoms, 18 k-points, 11 steps): 17 min on 16 vCPUs (AMD EPYC).", "r²SCAN single point with band energies, 3 runs (16 atoms, 24 k-points): from 8 s (bands at 60 k-points) to 15 s (bands at 131 k-points) on 16 vCPUs (AMD EPYC), summing to 33 s.", "r²SCAN single point with band energies (16 atoms, 24 k-points, bands at 15 k-points): 21 s on 4 vCPUs (Intel Xeon).", "HSEsol single point with band energies (16 atoms, 24 k-points, bands at 7 k-points): 3.2 min on 16 vCPUs (AMD EPYC).", "Together these used 6.3 vCPU-hours."]}}